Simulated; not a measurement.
{"formula": "NaCeCu2Cl8", "space_group": "P-1", "property": "orbital make-up of the electronic states", "method": {"name": "r²SCAN+U (U = 1 eV on Ce), with Löwdin's projections of the states", "program": "dft", "known_error": "We haven't tested it with a U on an f shell, and without a U another choice of orbitals often changes a share by 10 to 60% of itself, and typically moves a centre by 0.1 eV, or by 0.3 for an early metal's d and 0.7 for a metal's p."}, "notes": ["The DFT code projects the states on free atoms' orbitals, made orthogonal by Löwdin's method, and our own script averages over energy, so counts and shares are approximate.", "A shell's centre is the mean energy of the middle 80% of its filled states, over all its element's atoms, and its marks are the means around their 10% and 90% points. Its count includes its share of the bonds, so a formally empty shell has one too.", "Energies are from the valence-band top, and states are counted down to −12 eV, or −17 for Ce 5d and Cl 3p. A shell may have gaps between its marks, so its centre is a mean and needn't be a level. Weight in a distant band can pull a mark far out, and the centre too.", "The U lowers the filled states of the shell that it acts on and raises the empty ones, so these figures depend on its size.", "The shares of the highest filled and the lowest empty state are means over any states that are degenerate with them. Those within 0.3 eV can differ, since a flatter band nearby can outweigh that state.", "The rest of the states lies in shells that aren't named, such as most elements' outer s, or in no orbital, as between the atoms. Most metals' empty p shells aren't projected on, so their neighbours' counts and shares take in part of that weight.", "The d shell of Ce is wide enough to take in part of the neighbours' states, so its weight in the filled states can be too high.", "These states are calculated without spin–orbit coupling, which would split Ce 4f.", "The remaining notes are on the crystal's structure and ground state.", "r²SCAN binds monovalent Cu in halides too weakly against divalent Cu and the metal, by 0.3 to 0.5 eV for each Cu atom in our tests against measurement. So it makes the real CuCl, CuBr and CuI unstable, and halides with less Cu too stable.", "r²SCAN+U can choose the wrong magnetic order, or give one to a crystal that really has none."], "caution": "The crystal's structure or ground state is in some doubt; see the notes after the results.", "structure": {"cell": {"a": 6.315, "b": 6.618, "c": 8.276, "alpha": 108.11, "beta": 89.71, "gamma": 103.4}, "sites": [["Na", "1a", 0, 0, 0], ["Ce", "1b", 0, 0, 0.5], ["Cu", "2i", 0.4513, 0.6406, 0.1681], ["Cl", "2i", 0.1035, 0.7759, 0.6802], ["Cl", "2i", 0.1187, 0.7523, 0.2027], ["Cl", "2i", 0.401, 0.2594, 0.5618], ["Cl", "2i", 0.4287, 0.275, 0.0634]], "relaxed_in": "r²SCAN+U (U = 1 eV on Ce)", "starting_structure": "a calculated one from the Alexandria database"}, "values": {"filled_shells": {"Ce 5d": {"electrons_per_atom": 1.9, "centre_eV": null, "lower_mark_eV": null, "upper_mark_eV": -1.9}, "Ce 4f": {"electrons_per_atom": 0.9, "centre_eV": -1.79, "lower_mark_eV": -2.9, "upper_mark_eV": -0.5}, "Cu 3d": {"electrons_per_atom": 9.5, "centre_eV": -1.55, "lower_mark_eV": -3.7, "upper_mark_eV": -0.4}, "Cl 3p": {"electrons_per_atom": 5.4, "centre_eV": -2.79, "lower_mark_eV": -4.2, "upper_mark_eV": -1.2}}, "shares_within_0.3_eV_of_the_valence_band_top_percent": {"Cu 3d": 67, "Cl 3p": 26, "Ce 4f": 4, "Ce 5d": 1, "the rest": 2}, "shares_within_0.3_eV_of_the_conduction_band_bottom_percent": {"Ce 4f": 68, "Cu 3d": 21, "Cl 3p": 10, "the rest": 1}, "shares_of_the_highest_filled_state_percent": {"Cu 3d": 65, "Cl 3p": 28, "Ce 4f": 5, "the rest": 2}, "shares_of_the_lowest_empty_state_percent": {"Cu 3d": 53, "Cl 3p": 22, "Ce 4f": 21, "the rest": 3}, "other_spins_edge_below_the_valence_band_top_eV": 0.5, "other_spins_edge_above_the_conduction_band_bottom_eV": 0.29, "top_and_bottom_have_opposite_spins": false}, "ground_state": {"method": "r²SCAN+U", "program": "dft", "energy_above_hull_meV_per_atom": 95, "magnetic_order": "ferromagnetic", "kind_of_order_is_decided_in_this_method": false}, "notes_on_the_results": {"notes": ["Part of Ce 5d lies far down, among the s bands, which pull its lower mark down to −14.9 eV, and can pull its centre too, which comes out at −4.91 eV, so neither is given as a value.", "The remaining notes are on the crystal's structure and ground state.", "The magnetic order is undecided, since the lowest states are too close to rank with confidence.", "The gap depends on the order: in r²SCAN+U and on the same k-points, another state, with opposed spins and no net moment, has a gap that is 0.05 eV wider.", "The crystal has moments on Cu, which has no U, and in our tests on such compounds the gap in r²SCAN+U was typically a third of HSE06's."]}, "run_times": {"this_property": ["r²SCAN+U single point with density of states (12 atoms, 100 k-points, 567-point k-mesh for the density of states, spin-polarised): 2.8 min on 16 vCPUs (Intel Xeon)."]}}